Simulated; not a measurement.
{"formula": "Ba3In2P4", "space_group": "C2/c", "property": "orbital make-up of the electronic states", "method": {"name": "r²SCAN+rVV10, with Löwdin's projections of the states", "program": "our DFT code", "known_error": "In our tests on 61 crystals, our DFT code and VASP agreed within 0.05 eV on a centre and 1 point on a share nine times in ten, but another choice of orbitals often changes a share by 10 to 60% of itself, and typically moves a centre by 0.1 eV, or by 0.3 for an early metal's d and 0.7 for a metal's p."}, "notes": ["Our DFT code projects the states on free atoms' orbitals, made orthogonal by Löwdin's method, and our own script averages over energy, so counts and shares are approximate.", "A shell's centre is the mean energy of the middle 80% of its filled states, over all its element's atoms, and its marks are the means around their 10% and 90% points. Its count includes its share of the bonds, so a formally empty shell has one too.", "Energies are from the valence-band top, and states are counted down to −17 eV. A shell may have gaps between its marks, so its centre is a mean and needn't be a level. Weight in a distant band can pull a mark far out, and the centre too.", "The shares of the highest filled and the lowest empty state are means over any states that are degenerate with them. Those within 0.3 eV can differ, since a flatter band nearby can outweigh that state.", "The rest of the states lies in shells that aren't named, such as most elements' outer s, or in no orbital, as between the atoms. Most metals' empty p shells aren't projected on, so their neighbours' counts and shares take in part of that weight.", "The empty d shell of Ba is projected on for the shares, and not for the counts.", "The d shell of Ba is wide enough to take in part of the neighbours' states, so its weight in the filled states can be too high.", "These states are calculated without spin–orbit coupling, which would split Ba 5p and In 5p.", "The remaining notes are on the crystal's structure and ground state.", "The gap in r²SCAN+rVV10 is typically 20 to 30% too narrow, by our tests."], "caution": "The crystal's structure or ground state is in some doubt; see the notes after the results.", "values": {"filled_shells": {"Ba 5p": {"electrons_per_atom": 6.0, "centre_eV": -13.16, "lower_mark_eV": -13.5, "upper_mark_eV": -12.2}, "In 5s": {"electrons_per_atom": 1.0, "centre_eV": -6.11, "lower_mark_eV": -10.3, "upper_mark_eV": -3.8}, "In 5p": {"electrons_per_atom": 1.9, "centre_eV": null, "lower_mark_eV": null, "upper_mark_eV": -1.4}, "P 3p": {"electrons_per_atom": 4.4, "centre_eV": -1.66, "lower_mark_eV": -4.3, "upper_mark_eV": -0.6}}, "shares_within_0.3_eV_of_the_valence_band_top_percent": {"P 3p": 88, "Ba 5d": 6, "In 5p": 1, "the rest": 5}, "shares_within_0.3_eV_of_the_conduction_band_bottom_percent": {"Ba 5d": 64, "P 3p": 11, "In 5s": 9, "In 5p": 7, "the rest": 10}, "shares_of_the_highest_filled_state_percent": {"P 3p": 94, "Ba 5d": 2, "In 5p": 1, "the rest": 4}, "shares_of_the_lowest_empty_state_percent": {"Ba 5d": 61, "P 3p": 7, "In 5s": 7, "In 5p": 6, "the rest": 19}}, "structure": {"cell": {"a": 14.012, "b": 10.874, "c": 7.069, "beta": 90.16}, "sites": [["Ba", "4e", 0, 0.0989, 0.25], ["Ba", "8f", 0.1225, 0.3704, 0.5439], ["In", "8f", 0.2037, 0.1224, 0.916], ["P", "8f", 0.1162, 0.3252, 0.027], ["P", "8f", 0.1582, 0.0854, 0.5681]], "relaxed_in": "r²SCAN+rVV10", "starting_structure": "a calculated one from the Materials Project"}, "ground_state": {"method": "r²SCAN+rVV10", "program": "our DFT code", "energy_above_hull_meV_per_atom": 0, "magnetic_order": "none"}, "notes_on_the_results": {"notes": ["Part of In 5p lies far down, among the s bands, which pull its lower mark down to −10.5 eV, and can pull its centre too, which comes out at −4.44 eV, so neither is given as a value.", "The highest energy at which Ba 5p holds most of the states is −12.69 eV, and the next band begins 2.00 eV above that.", "The remaining notes are on the crystal's structure and ground state.", "Learned potentials relaxed some other structures of this formula and put them higher, and DFT didn't calculate them, so one may still be lower."]}, "run_times": {"this_property": ["Our DFT code, r²SCAN+rVV10 single point with density of states, 2 runs (18 atoms, 36 k-points, 392-point k-mesh for the density of states): 36 to 41 s each on 16 vCPUs (AMD EPYC).", "Of these, the runs added for the analysis of the shells used 11 vCPU-minutes.", "Of these, the runs added for the analysis of the band edges used 9.6 vCPU-minutes."]}}